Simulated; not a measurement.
{"formula": "CaYAuZn", "space_group": "P4mm", "property": "orbital make-up of the electronic states", "method": {"name": "r²SCAN, with Löwdin's projections of the states", "program": "our DFT code", "known_error": "In our tests on 61 crystals, our DFT code and VASP agreed within 0.05 eV on a centre and 1 point on a share nine times in ten, but another choice of orbitals often changes a share by 10 to 60% of itself, and typically moves a centre by 0.1 eV, or by 0.3 for an early metal's d and 0.7 for a metal's p."}, "notes": ["Our DFT code projects the states on free atoms' orbitals, made orthogonal by Löwdin's method, and our own script averages over energy, so counts and shares are approximate.", "A shell's centre is the mean energy of the middle 80% of its filled states, over all its element's atoms, and its marks are the means around their 10% and 90% points. Its count includes its share of the bonds, so a formally empty shell has one too.", "In our tests against measurement (in arXiv:1505.05245 and arXiv:2007.11150), r²SCAN put the d states of Zn and Cd 1.6 to 3.2 eV too high.", "Energies are from the Fermi level, and states are counted down to −12 eV, or −17 for Y 4d and Zn 3d. A shell may have gaps between its marks, so its centre is a mean and needn't be a level. Weight in a distant band can pull a mark far out, and the centre too.", "Densities of states are of both spins, and are converged to about 5%, except beside narrow peaks and in dips. Those at the Fermi level are averaged over about 0.1 eV, so beside a steep edge they take in its tail.", "The empty d shell of Ca is projected on for the shares, and not for the counts.", "The d shells of Ca and Y are wide enough to take in part of the neighbours' states, so their weight in the filled states and at the Fermi level can be too high.", "These states are calculated without spin–orbit coupling, which would split Au 5d."], "caution": "Some of these results are doubtful; see the notes after them.", "structure": {"cell": {"a": 3.608, "c": 7.204}, "sites": [["Ca", "1a", 0, 0, 0], ["Y", "1a", 0, 0, 0.4948], ["Au", "1b", 0.5, 0.5, 0.2706], ["Zn", "1b", 0.5, 0.5, 0.7296]], "relaxed_in": "r²SCAN", "starting_structure": "a calculated one from the Alexandria database"}, "values": {"filled_shells": {"Y 4d": {"electrons_per_atom": 2.5, "centre_eV": -2.13, "lower_mark_eV": -5.3, "upper_mark_eV": -0.3}, "Au 5d": {"electrons_per_atom": 9.7, "centre_eV": -4.89, "lower_mark_eV": -5.4, "upper_mark_eV": -4.1}, "Zn 3d": {"electrons_per_atom": 10.0, "centre_eV": -7.22, "lower_mark_eV": -7.3, "upper_mark_eV": -7.1}}, "states_at_the_fermi_level_per_eV_per_atom": 0.57, "mean_states_per_eV_per_atom_in_ranges_from_the_fermi_level": {"−1.5 to 0 eV": 0.56, "−0.3 to 0 eV": 0.6, "0 to 0.3 eV": 0.53, "0 to 1.5 eV": 0.62}, "shares_at_the_fermi_level_percent": {"Y 4d": 35, "Ca 3d": 22, "Au 5d": 2, "the rest": 40}, "states_at_the_fermi_level_per_eV_per_atom_of_its_element": {"Ca 3d": 0.5, "Y 4d": 0.8, "Au 5d": 0.057, "Zn 3d": 0.009}}, "ground_state": {"method": "r²SCAN", "program": "our DFT code", "energy_above_hull_meV_per_atom": 50, "magnetic_order": "none"}, "notes_on_the_results": {"notes": ["Within 1.5 eV of the Fermi level the density of states, per eV and atom and averaged over about 0.1 eV, is highest (1.23) at +1.35 eV. It stays above half of that from +1.12 to +1.48 eV. Within 1.5 eV of the Fermi level it is lowest (0.24) at the lower end of that range.", "The rest of the states lies in shells that aren't named, such as most elements' outer s, or in no orbital, as between the atoms. At the Fermi level it is so large that the named shells are a poor description. Most metals' empty p shells aren't projected on, so their neighbours' counts and shares take in part of that weight."]}, "run_times": {"this_property": ["Our DFT code, r²SCAN single point with density of states, 2 runs (4 atoms, 500 k-points, 2,916-point k-mesh for the density of states): 31 to 38 s each on 4 vCPUs (AMD EPYC).", "Of these, the runs added for the analysis of the shells (methods run: r²SCAN) used 2.1 vCPU-minutes.", "Of these, the runs added for the analysis of the Fermi level (methods run: r²SCAN) used 2.5 vCPU-minutes.", "A calculation may also rest on runs that weren't added for it."]}}